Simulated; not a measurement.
{"fragment": "Mo(C6H6)(CO)3", "formula": "MoC9H6O3", "covered_by": "C6H6*, 3 in the cell, or 1.7 a nm²", "abbreviations": {"C6H6": "benzene, C6H6"}, "face": "Mo(110)", "about": "Part of a network of reactions for the thermal atomic layer deposition of Mo on itself. The slab was cut from the crystal at rev-vdW-DF2's lattice (a = 3.149 Å), and is 6.7 Å thick, with its lowest 50% of atoms held. In rev-vdW-DF2's tests of this slab with Cl, CO and an adatom, a finer k-mesh than the energies' moved an energy of adsorption by up to 0.03 eV (1.5%), a wider cell (where the site was the same) by 0.02 eV (0.8%), and more held layers by 0.02 eV (0.9%), where the percentages are of those energies' mean size. ", "method": "Plane-wave PAW DFT in our DFT code. rev-vdW-DF2 made the structures and vibrations, from starts that learned potentials proposed, and r²SCAN+rVV10, optB88-vdW and RPBE are single points on those structures. optB88-vdW is close kin to rev-vdW-DF2, so their agreement shows little. RPBE has no dispersion, so it binds large fragments too weakly, to the slab and to each other. A star marks what is adsorbed. Energies are electronic, with no zero-point energy unless they say so. PET-MAD ran with D3 dispersion. The slab is Mo100, with its lowest 50 atoms held, in a cell of 1.75 nm² by 25 Å, with a dipole correction. Its k-mesh is 2×2 shifted for structures and 3×3 for energies, which are extrapolated from a Gaussian smearing of 0.2 eV. Each energy had a search for lower electronic states. rev-vdW-DF2's also tested for a magnet, and the other methods have spin only where it found one. In a bond or a structure the slab's atoms are marked (s) and the layer's (l), and z is from the slab's highest atom under the layer alone. Atoms count as bonded within 1.22 times the sum of their covalent radii plus 0.1 Å, and hollows of different stacking aren't told apart. Wavenumbers are with the slab held still, so by the reduced mass the stretch of a bond to one of its atoms is too low, by up to about half where that atom is much the lighter. The layer is held still too, so the stretch of a heavy atom's bond to one of its light atoms can be several times too low. The layer's copies are spectators, and whatever the equation names is added to them. Every structure has that same count, which stay whole on the slab but are arranged anew, and its energy is taken against the layer alone, as its own search arranged it, which needn't be the lowest way. What is added can squeeze the spectators into the rest of a small cell, which can cost more than on a wide face at this coverage. Only a metal atom that is added, bare or in a complex, may bond to spectators, and not if one of its ligands is their like. Any other bond to one counts as another species, and so as another step. Whether such a layer would form, or last at a process's temperature, isn't tested here.", "the_layer_alone_in_rev-vdW-DF2": {"copies_by_their_bonds": {"C to 1 Mo (×3); C to 2 Mo (×2); C to 3 Mo": 3}}, "known_errors": ["Against 9 binding energies of H, O and small molecules on Ru, Rh and Ir, derived from measurements, the mean absolute error was 0.33 eV (29% of the mean size) in rev-vdW-DF2, 0.49 (43%) in r²SCAN+rVV10, 0.33 (29%) in optB88-vdW and 0.29 (25%) in RPBE. In rev-vdW-DF2, all of them were too strong. RPBE's error is mostly that of NH₃ and two alkanes, which it binds too weakly or not at all. In rev-vdW-DF2, 7 differences between them of over 0.2 eV (0.61 on average) were 25% off, and 100% had the right sign. So rev-vdW-DF2 missed our pass mark (0.2 eV and 25%, with differences under 50% off and 85% right in sign). Trends between faces are barely tested. No measured case had a halogen, a precursor or a large ligand, or was on Mo or a compound.", "In all 26 whole reactions that were checked against tabulated enthalpies (of metal halides, carbonyls and RuO₄), all four methods put the way from the gaseous precursor to the film too far uphill, by a mean 1.6 to 1.9 eV a molecule (47% to 57% of the mean size). Their spread doesn't show this error, and how it's shared among the steps is unknown.", "That check is of clean faces. Among spectators only two values were checked, water's binding among O on Ru and CO's barrier to burning among O on Rh (with 0.44 of a layer, against the measured 0.5), and the mean absolute error was 0.18 eV (20% of the mean size) in rev-vdW-DF2, 0.33 (37%) in r²SCAN+rVV10, 0.18 (21%) in optB88-vdW and 0.27 (30%) in RPBE. These are too few for a pass.", "A lower arrangement may exist. A fragment that is no step's reactant has seldom had such a start.", "Of 161 random states and tops on covered faces, a search twice as long from another seed found one lower by over 0.1 eV for 29 (18%), by 1.12 eV at most, and only a higher one for 25. It found one for 1 of the 2 that had none.", "In 14 random cases with no spin in the narrower cells, VASP's r²SCAN+rVV10 gave the saddles' heights over their two ends within 0.008 eV of this program's on average (1.0% of their mean size), and 0.04 eV at worst."], "search": "The learned potential PET-MAD relaxed 56 starts, and then 32 changes to the lowest. The starts brought the free molecule down onto the layer or into a hole in it, or took its poses from the clean face, so a lower form may lie behind a barrier. Some were set aside, as it broke up (1 start). Another learned potential relaxed the lowest again. DFT relaxed 4 of the proposed structures.", "reaction": "Mo(C6H6)(CO)3(g) → Mo(C6H6)(CO)3*", "its_energy_eV": {"covered": {"rev-vdW-DF2": -5.4, "r²SCAN+rVV10": -5.97, "optB88-vdW": -5.18, "RPBE": -2.34, "range": "3.63 eV, 77% of their mean size (0.79 eV without RPBE)", "signs": "agree"}}, "entrance": "PET-MAD pressed the molecule through the layer onto the slab and lifted it off in several ways, and DFT relaxed only the highest point of the lowest one or two, with the height of its centre held and springs that keep its bonds from stretching far, which can raise it. A point whose layer then moved by over 0.8 Å is passed over, so the easiest way in may be lower. It lay 5.4 Å from the slab, and at -0.27 eV against the free molecule in rev-vdW-DF2. So no clear barrier over the gas was seen, but the potential may hide one further in. The layer moved by up to 0.3 Å in that relaxation, so a point further in may lie higher.", "in_rev-vdW-DF2": {"bonded": "Mo to 3 Mo; C to 3 Mo (×3); O to 2 Mo (×2); O to 1 Mo", "bonds_to_the_slab_Å": {"Mo1–Mo(s)": [2.83, 2.94, 2.94], "C14–Mo(s)": [2.15, 2.23, 2.31], "O15–Mo(s)": [2.14, 2.28], "C16–Mo(s)": [2.16, 2.3, 2.3], "O17–Mo(s)": [2.14], "C18–Mo(s)": [2.15, 2.23, 2.3], "O19–Mo(s)": [2.15, 2.28]}, "own_bonds_Å": {"Mo1–C2": 2.35, "Mo1–C4": 2.35, "C2–C4": 1.42, "Mo1–C6": 2.37, "C4–C6": 1.43, "Mo1–C8": 2.37, "C6–C8": 1.41, "Mo1–C10": 2.34, "C8–C10": 1.43, "Mo1–C12": 2.36, "C2–C12": 1.42, "C10–C12": 1.42, "Mo1–C14": 2.08, "C14–O15": 1.37, "Mo1–C16": 2.08, "C16–O17": 1.31, "Mo1–C18": 2.08, "C18–O19": 1.37}, "bader_charge_e": -2.99, "bader_charges_e": {"Mo1": 1.22, "C2": -0.09, "C4": -0.1, "C6": -0.08, "C8": -0.09, "C10": -0.1, "C12": -0.09, "C14": -0.32, "O15": -1.09, "C16": -0.17, "O17": -1.09, "C18": -0.32, "O19": -1.09}, "work_function_eV": {"the_layer_alone": 3.73, "with_it": 3.38}, "wavenumbers_cm-1": "42 74 79 139 141 146 185 220 233 281 285 299 311 312 320 328 379 383 394 407 418 448 450 532 536 590 593 608 620 745 839 843 895 910 939 960 989 994 1001 1005 1015 1119 1127 1137 1179 1316 1360 1422 1423 1457 1471 3094 3096 3101 3107 3111 3114", "to_the_nearest_spectators_Å": ["H13–H(l) 2.24", "O17–H(l) 2.60", "O15–H(l) 3.59"], "structure_Å": "Mo1 0.00 0.00 2.32; C2 -1.24 0.16 4.31; H3 -2.31 0.37 4.35; C4 -0.77 -1.18 4.20; H5 -1.48 -2.01 4.15; C6 0.63 -1.43 4.09; H7 0.98 -2.45 3.95; C8 1.54 -0.36 4.07; H9 2.60 -0.55 3.92; C10 1.07 0.98 4.15; H11 1.77 1.81 4.07; C12 -0.32 1.24 4.30; H13 -0.69 2.26 4.34; C14 -0.11 -1.79 1.26; O15 0.25 -3.07 1.60; C16 -1.56 1.10 1.48; O17 -2.53 1.80 2.01; C18 1.65 0.70 1.26; O19 2.98 0.78 1.60; Mo(s) -1.72 -0.69 0.04; Mo(s) 0.08 1.85 0.04; Mo(s) 1.04 -0.73 -0.22; Mo(s) -0.93 -3.29 -0.18; Mo(s) 1.81 -3.30 -0.05; Mo(s) -2.76 1.95 -0.11; Mo(s) 2.79 1.97 -0.18; Mo(s) 3.72 -0.60 -0.05; H(l) -0.70 3.53 2.50; H(l) -3.56 -0.53 2.52; H(l) -0.87 -6.38 2.42"}, "notes": ["So that value says nothing of the layer's effect, and isn't given."], "run_times": ["a search for a fragment's layers with the learned potential PET-MAD (172 atoms): 2,164 s on 16 vCPUs (Intel Xeon).", "anneals by molecular dynamics, and relaxations with a learned potential, and not DFT (136 atoms): 90 s on one shared H100.", "relaxations with a learned potential, and not DFT, 2 runs (136 to 155 atoms): 2 s each on one shared H100.", "rev-vdW-DF2 relaxation of a slab in our DFT code, 8 runs (136 to 155 atoms): 226 to 1,102 s each on 16 vCPUs (AMD EPYC, Intel Xeon).", "rev-vdW-DF2 single point on a slab in our DFT code, with a search for lower electronic states, 3 runs (136 atoms): 68 to 576 s each on 16 vCPUs (AMD EPYC, Intel Xeon).", "a search for a fragment's poses with the learned potential PET-MAD (119 atoms): 2,247 s on 16 vCPUs (AMD EPYC).", "a search for a fragment's poses among spectators with the learned potential PET-MAD (155 atoms): 2,660 s on 16 vCPUs (Intel Xeon).", "r²SCAN+rVV10 single point on a slab in our DFT code, with a search for lower electronic states, 4 runs (136 to 155 atoms): 278 to 1,212 s each on 16 vCPUs (AMD EPYC, Intel Xeon).", "optB88-vdW single point on a slab in our DFT code, with a search for lower electronic states, 4 runs (136 to 155 atoms): 112 to 323 s each on 16 vCPUs (AMD EPYC, Intel Xeon).", "RPBE single point on a slab in our DFT code, with a search for lower electronic states, 4 runs (136 to 155 atoms): 104 to 241 s each on 16 vCPUs (AMD EPYC, Intel Xeon).", "a run of our DFT code that needed more memory, 3 runs (136 to 155 atoms): 215 to 528 s each on 16 vCPUs (AMD EPYC, Intel Xeon).", "rev-vdW-DF2 single point on a slab in our DFT code, with a search for lower electronic states, 3 runs (136 to 155 atoms): 305 to 430 s each on 32 vCPUs (AMD EPYC).", "rev-vdW-DF2 force constants of an adsorbate by finite differences in our DFT code, 4 runs (155 atoms): 891 to 2,216 s each on 16 vCPUs (AMD EPYC, Intel Xeon).", "rev-vdW-DF2 relaxation with a molecule's height held in our DFT code, with the learned potential PET-MAD choosing the steps, 2 runs (155 atoms): 530 to 651 s each on 16 vCPUs (AMD EPYC, Intel Xeon)."]}